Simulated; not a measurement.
{"material": "amorphous SiZrO₄ on InGaSb₂", "family": "amorphous insulators on silicon, germanium and other cubic channels", "design": {"channel": "InGaSb2", "host": "Si", "guest": "Zr", "share": 0.5, "nitrogen": 0}, "what": "one cell of amorphous SiZrO₄", "formula": "Zr18O72Si18", "method": "Quenched from the melt with the learned potential PET-MAD, which also gave the vibrations, and relaxed with its cell in r²SCAN (our DFT code). The gap with vibrations is from one snapshot, so its difference from the gap at rest is noisy. A gap is at Γ. It passes over one filled level for every 20 anions, and up to as many empty ones that are spread over fewer than ten atoms. The optical permittivity is from r²SCAN in VASP.", "check_against_measurements": {"summary": "This method failed its check, against internal photoemission from one group on 12 channels and photoemission from seven groups on silicon. Between channels, a change in the insulator's conduction edge over the channel's valence edge was 0.68 eV off (root mean square), where 0.5 was allowed and predicting no change gives 0.70. A change of insulator was 0.69 eV off for electrons, against 0.64, and 0.87 for holes, against 0.92. Without silica, both were about twice as far off as predicting no change. Against internal photoemission, the conduction edges of insulators other than silica lay 0.5 eV too low on silicon, on average, and 0.5 eV too high on germanium. Barriers for holes were 0.7 eV too high on average, and Al₂O₃'s and HfO₂'s on silicon 0.9 to 2.3 eV too high. Nine of the alloy channels weren't compared, SiGe among them. The channel's gap, which the barrier for electrons subtracts, is unchecked, as are the density, the permittivity and the bonds.", "properties": {}}, "caveats": ["By our own rule, a cell is partly crystallised if its cations' strongest Bragg peak is over half a perfect crystal's. Glassy ones have 0.15 to 0.4 of it, and some lie between.", "The hybrid's gaps of these glasses can miss those of real films by about 2 eV either way. Silica's is 9.9 eV against a measured 8.9 (Afanas'ev and Stesmans, 2000)."], "quench_ps": 13.8, "partly_crystallised": false, "density_g_cm3": 3.539, "optical_permittivity_zz": 3.115, "gap_ev": {"r2scan": 4.764, "hse06": 5.935, "dielectric_dependent_pbe0": 7.431, "dielectric_dependent_pbe0_with_vibrations": 7.317}, "cations": {"Si": {"anions_around": 4.056, "median_bond_angstrom": 1.623}, "Zr": {"anions_around": 5.889, "median_bond_angstrom": 2.11}}, "largest_force_left_ev_angstrom": 0.055, "structure_from_learned_potential": {"lattice_angstrom": [[11.564, 0.0, 0.0], [0.0, 11.564, 0.0], [0.0, 0.0, 11.564]], "sites_fractional": [["O", 0.0911, 0.4347, 0.9166], ["O", 0.384, 0.7619, 0.2996], ["O", 0.0839, 0.6471, 0.083], ["O", 0.0189, 0.102, 0.2054], ["O", 0.3626, 0.0984, 0.8734], ["O", 0.2548, 0.1095, 0.1093], ["Zr", 0.6319, 0.253, 0.1463], ["Zr", 0.8216, 0.7571, 0.222], ["Zr", 0.5129, 0.5128, 0.7624], ["O", 0.9047, 0.3427, 0.9921], ["Zr", 0.2451, 0.4801, 0.863], ["O", 0.2005, 0.7356, 0.9057], ["O", 0.1987, 0.3445, 0.3399], ["Zr", 0.7605, 0.1589, 0.6934], ["Zr", 0.4182, 0.0921, 0.0467], ["O", 0.9124, 0.8975, 0.3357], ["Si", 0.7534, 0.6788, 0.8351], ["O", 0.2531, 0.7896, 0.1304], ["O", 0.8303, 0.6204, 0.1288], ["O", 0.1509, 0.011, 0.891], ["Si", 0.6328, 0.1229, 0.4191], ["Si", 0.3826, 0.0458, 0.3583], ["Si", 0.978, 0.797, 0.4117], ["O", 0.6498, 0.2555, 0.3567], ["O", 0.2725, 0.5402, 0.0569], ["O", 0.344, 0.3385, 0.1119], ["Si", 0.483, 0.4684, 0.4621], ["O", 0.3433, 0.5821, 0.751], ["O", 0.6416, 0.6229, 0.7677], ["O", 0.6694, 0.7193, 0.2913], ["Si", 0.1591, 0.5501, 0.1512], ["O", 0.5305, 0.2276, 0.9886], ["O", 0.1427, 0.4622, 0.6971], ["O", 0.1183, 0.8163, 0.427], ["Zr", 0.8122, 0.476, 0.0412], ["O", 0.6682, 0.1276, 0.5552], ["Si", 0.9596, 0.7749, 0.6752], ["O", 0.3952, 0.9179, 0.0401], ["O", 0.0336, 0.8921, 0.7066], ["Si", 0.0745, 0.5521, 0.614], ["O", 0.9205, 0.106, 0.6331], ["O", 0.1025, 0.2317, 0.0256], ["O", 0.2786, 0.3262, 0.804], ["Zr", 0.5181, 0.6483, 0.2701], ["Zr", 0.7712, 0.0241, 0.9812], ["Si", 0.9799, 0.1431, 0.5076], ["Si", 0.2968, 0.2846, 0.4156], ["O", 0.8107, 0.9182, 0.1244], ["O", 0.0873, 0.0586, 0.4926], ["O", 0.9222, 0.789, 0.541], ["Zr", 0.9961, 0.048, 0.7951], ["O", 0.7128, 0.1931, 0.8638], ["Si", 0.2585, 0.0417, 0.8062], ["Zr", 0.1939, 0.9362, 0.563], ["O", 0.7023, 0.7752, 0.9255], ["O", 0.3092, 0.1659, 0.3351], ["O", 0.2693, 0.7664, 0.5843], ["O", 0.7015, 0.0386, 0.3355], ["O", 0.4991, 0.0875, 0.4204], ["O", 0.0259, 0.2389, 0.8122], ["O", 0.8474, 0.7453, 0.7525], ["O", 0.5787, 0.3552, 0.7869], ["Zr", 0.2515, 0.6808, 0.4152], ["Si", 0.0284, 0.3116, 0.9381], ["O", 0.3893, 0.9679, 0.242], ["O", 0.5041, 0.4743, 0.5973], ["O", 0.4882, 0.5139, 0.1591], ["O", 0.5968, 0.9954, 0.974], ["O", 0.5077, 0.1523, 0.1869], ["O", 0.9466, 0.0636, 0.9642], ["O", 0.6075, 0.4792, 0.3891], ["Si", 0.7099, 0.3856, 0.3541], ["Zr", 0.5399, 0.8333, 0.9641], ["O", 0.7343, 0.3972, 0.2166], ["O", 0.8169, 0.0166, 0.8001], ["O", 0.4527, 0.7801, 0.8301], ["O", 0.3157, 0.9746, 0.4582], ["O", 0.6681, 0.3793, 0.0021], ["O", 0.948, 0.497, 0.588], ["O", 0.9393, 0.6887, 0.3337], ["Zr", 0.1961, 0.2738, 0.1795], ["O", 0.1048, 0.4233, 0.1536], ["O", 0.7615, 0.1445, 0.1163], ["Si", 0.3938, 0.4639, 0.0703], ["O", 0.0551, 0.6707, 0.6877], ["Zr", 0.8595, 0.0478, 0.2599], ["O", 0.1502, 0.5721, 0.5009], ["O", 0.8108, 0.3173, 0.6484], ["O", 0.4191, 0.5859, 0.4174], ["O", 0.0634, 0.8698, 0.0518], ["O", 0.4281, 0.4723, 0.9327], ["Zr", 0.1666, 0.2843, 0.6847], ["Si", 0.1508, 0.7634, 0.0372], ["Zr", 0.0938, 0.0418, 0.0648], ["Si", 0.8944, 0.374, 0.5529], ["O", 0.8214, 0.395, 0.4348], ["Si", 0.6192, 0.291, 0.9009], ["O", 0.2643, 0.2647, 0.5483], ["O", 0.2056, 0.5983, 0.2725], ["O", 0.292, 0.9306, 0.7259], ["O", 0.1774, 0.1022, 0.7022], ["O", 0.8899, 0.147, 0.405], ["O", 0.4955, 0.76, 0.1243], ["Si", 0.3778, 0.8414, 0.1711], ["O", 0.4195, 0.3543, 0.415], ["Zr", 0.2996, 0.7542, 0.7618], ["O", 0.8114, 0.5688, 0.8988], ["O", 0.0091, 0.2841, 0.5406]]}, "structure_after_r2scan": {"lattice_angstrom": [[11.679, -0.309, 0.178], [-0.309, 11.402, -0.322], [0.178, -0.322, 11.646]], "sites_fractional": [["O", 0.0409, 0.4407, 0.9322], ["O", 0.3812, 0.7704, 0.287], ["O", 0.0779, 0.6419, 0.1027], ["O", 0.0278, 0.121, 0.1994], ["O", 0.3614, 0.1215, 0.8799], ["O", 0.2442, 0.1138, 0.1215], ["Zr", 0.6735, 0.2424, 0.1002], ["Zr", 0.8331, 0.7356, 0.2186], ["Zr", 0.4927, 0.5511, 0.769], ["O", 0.8827, 0.3044, 0.0005], ["Zr", 0.2142, 0.4986, 0.8742], ["O", 0.1848, 0.7069, 0.9093], ["O", 0.2057, 0.3104, 0.3433], ["Zr", 0.7675, 0.1487, 0.6944], ["Zr", 0.4075, 0.1435, 0.0528], ["O", 0.9295, 0.8887, 0.3287], ["Si", 0.7575, 0.702, 0.831], ["O", 0.2652, 0.7875, 0.1129], ["O", 0.8356, 0.5921, 0.1188], ["O", 0.1543, 0.0104, 0.8886], ["Si", 0.6409, 0.0978, 0.4363], ["Si", 0.394, 0.031, 0.3739], ["Si", 0.9842, 0.7909, 0.406], ["O", 0.6336, 0.2387, 0.4229], ["O", 0.2454, 0.5185, 0.0679], ["O", 0.3318, 0.3222, 0.0994], ["Si", 0.4915, 0.4929, 0.4658], ["O", 0.3135, 0.5846, 0.7526], ["O", 0.6398, 0.6475, 0.778], ["O", 0.6731, 0.7122, 0.2733], ["Si", 0.1428, 0.5438, 0.1701], ["O", 0.5302, 0.2677, 0.9813], ["O", 0.1154, 0.4665, 0.7085], ["O", 0.1217, 0.8085, 0.4333], ["Zr", 0.8587, 0.486, 0.9889], ["O", 0.6812, 0.0795, 0.5658], ["Si", 0.9584, 0.7791, 0.6623], ["O", 0.4042, 0.9444, 0.0382], ["O", 0.0439, 0.8951, 0.6944], ["Si", 0.0741, 0.5502, 0.61], ["O", 0.9331, 0.0961, 0.632], ["O", 0.1003, 0.2307, 0.0139], ["O", 0.2383, 0.3378, 0.8217], ["Zr", 0.5125, 0.6619, 0.2497], ["Zr", 0.7856, 0.977, 0.9845], ["Si", 0.9922, 0.1342, 0.5088], ["Si", 0.3074, 0.2862, 0.4271], ["O", 0.8293, 0.8905, 0.1309], ["O", 0.106, 0.0626, 0.4945], ["O", 0.9195, 0.7891, 0.5324], ["Zr", 0.9971, 0.0467, 0.7937], ["O", 0.6857, 0.2213, 0.8291], ["Si", 0.2631, 0.0549, 0.809], ["Zr", 0.1957, 0.9414, 0.5723], ["O", 0.7138, 0.8006, 0.9311], ["O", 0.3528, 0.162, 0.3796], ["O", 0.2661, 0.7681, 0.5927], ["O", 0.7153, 0.0369, 0.3339], ["O", 0.5177, 0.0301, 0.4262], ["O", 0.0114, 0.232, 0.8124], ["O", 0.8454, 0.7741, 0.7444], ["O", 0.5614, 0.4011, 0.7893], ["Zr", 0.262, 0.6877, 0.4216], ["Si", 0.01, 0.2974, 0.9441], ["O", 0.3828, 0.9793, 0.243], ["O", 0.4912, 0.5205, 0.6016], ["O", 0.4651, 0.5214, 0.148], ["O", 0.6197, 0.0062, 0.9581], ["O", 0.5375, 0.1593, 0.1605], ["O", 0.9542, 0.0351, 0.9638], ["O", 0.6199, 0.4695, 0.4119], ["Si", 0.697, 0.3564, 0.3745], ["Zr", 0.5319, 0.8561, 0.9554], ["O", 0.7098, 0.3451, 0.2357], ["O", 0.822, 0.0244, 0.8065], ["O", 0.4441, 0.7672, 0.8272], ["O", 0.3168, 0.951, 0.4593], ["O", 0.6963, 0.4053, 0.9776], ["O", 0.9516, 0.495, 0.567], ["O", 0.9439, 0.6748, 0.3299], ["Zr", 0.1548, 0.265, 0.1873], ["O", 0.0761, 0.4189, 0.1805], ["O", 0.781, 0.1097, 0.1132], ["Si", 0.3729, 0.4551, 0.0637], ["O", 0.045, 0.6745, 0.6788], ["Zr", 0.8658, 0.0378, 0.2574], ["O", 0.1696, 0.566, 0.51], ["O", 0.817, 0.3075, 0.6387], ["O", 0.4398, 0.608, 0.4082], ["O", 0.0698, 0.8589, 0.0591], ["O", 0.396, 0.4909, 0.9295], ["Zr", 0.1527, 0.2899, 0.6844], ["Si", 0.1509, 0.7508, 0.0437], ["Zr", 0.0977, 0.0323, 0.0591], ["Si", 0.8972, 0.3641, 0.5402], ["O", 0.8257, 0.3719, 0.4248], ["Si", 0.6142, 0.3278, 0.8845], ["O", 0.2658, 0.2867, 0.5603], ["O", 0.2023, 0.5995, 0.283], ["O", 0.3001, 0.939, 0.7314], ["O", 0.1858, 0.1071, 0.7064], ["O", 0.9086, 0.1295, 0.4056], ["O", 0.5001, 0.7827, 0.114], ["Si", 0.3813, 0.8559, 0.1637], ["O", 0.4116, 0.3832, 0.4193], ["Zr", 0.2874, 0.758, 0.7635], ["O", 0.8327, 0.5995, 0.8733], ["O", 0.0156, 0.2813, 0.5384]]}, "run_times": ["r²SCAN and HSE06 on the channel's crystal in our DFT code (8 atoms): 296 s on 16 vCPUs (Intel Xeon).", "melt, quench and vibrations of the glass with PET-MAD, 6 runs (108 atoms): 3,154 to 3,234 s each on 4 vCPUs (AMD EPYC).", "r²SCAN relaxation of the glass in our DFT code, 6 runs (108 atoms): 109 to 678 s each on 16 vCPUs (AMD EPYC, Intel Xeon).", "levels of the glass in our DFT code, once with HSE06 and twice with dielectric-dependent PBE0, 6 runs (108 atoms): 219 to 726 s each on 16 vCPUs (AMD EPYC, Intel Xeon).", "melt and quench of the insulator on the channel with PET-MAD, 10 runs (274 atoms): 768 to 1,519 s each on 16 vCPUs (AMD EPYC, Intel Xeon).", "r²SCAN relaxation of the stack in our DFT code, 10 runs (274 atoms): 313 to 685 s each on 16 vCPUs (AMD EPYC, Intel Xeon)."]}